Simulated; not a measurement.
{"formula": "NaTlCu2F8", "space_group": "I422", "property": "relaxed structure and formation energy", "method": {"name": "r²SCAN+U (U = 3 eV on Cu)", "program": "our DFT code", "known_error": "On oxides, oxysalts and halides of mono- and divalent Cu in our tests, each left out of the fit of its elements' energies, it missed measured formation enthalpies by 0.02 eV per atom on average. Its competing phases and elements may have used any of our builds. Put on one zero, their energies agreed within 0.13 meV per atom in nine of ten, but about one magnetic run in fifty ended in another state."}, "notes": ["A learned potential took the relaxation's first steps, and DFT finished it. No distortion of lower symmetry was looked for, except any that an order of spins or orbitals brings, so the crystal may be unstable against one.", "The values with spin–orbit coupling rest on a further run, with no atom moved and the spins started along c. All the others leave it out. In our tests on six compounds, our DFT code and VASP differed by 0.01 eV per atom on average in the coupling's effect on the formation energy.", "The hull is built from a list of measured and predicted phases of these elements, in the same method. Most of those were relaxed by a learned potential and then loosely by DFT, which in a few left the potential's cell as it was.", "The energies of the metals with a U, and of O₂, F₂ and Cl₂, each have a shift that is fitted to measured formation enthalpies.", "The formation energy is relative to bcc Na, hcp Tl, Cu's fitted energy and F₂'s fitted energy.", "Our list of phases has no other structure of this formula, so none was compared.", "Its gap is called direct or indirect in the zone of the magnetic cell, which is twice as large as the crystal's primitive cell and folds its bands.", "In our tests on five chlorides and bromides, the gap in r²SCAN with a U was up to 1.5 eV too narrow. We have tested no fluoride, whose gap may be several eV too narrow.", "r²SCAN+U can choose the wrong magnetic order, or give one to a crystal that really has none.", "Where Cu is beyond divalent, the gap and the moments can be false: r²SCAN with a U gave both to LaCuO₃, whose films are paramagnetic metals (Wang et al., arXiv:2504.07369, 2025)."], "caution": "Some of these results are doubtful; see the notes after them.", "values": {"formation_energy_eV_per_atom": -2.145, "energy_above_hull_meV_per_atom": 0, "band_gap_eV": 3.15, "gap_is_direct": true, "least_direct_gap_eV": 3.15, "density_g_per_cm3": 5.81, "volume_Å3_per_atom": 12.07, "magnetic_order": "antiferromagnetic", "kind_of_order_is_decided_in_this_method": true, "net_moment_μB_per_formula_unit": 0.0, "formation_energy_with_spin_orbit_eV_per_atom": -2.133, "band_gap_with_spin_orbit_eV": 3.14, "dimensions_of_bonding": 3, "is_polar": false, "nearest_neighbours_Å": {"Cu–F": 1.9, "Tl–F": 2.27, "Na–F": 2.36}, "neighbours": {"Na": "8 F at 2.36 Å", "Tl": "8 F at 2.27 Å", "Cu": "8 F (4 at 1.90 and 4 at 2.72 Å) [CuF₄ square, angles 87 to 93°]", "F": "2 Cu at 1.90 and 2.72 Å, 1 Tl at 2.27 Å and 1 Na at 2.36 Å"}, "shortest_distances_of_other_pairs_Å": {"Na–Cu": 3.69, "Tl–Cu": 3.69, "Na–Tl": 3.76, "Cu–Cu": 3.76}, "lowest_mixture_of_other_formulas": [{"formula": "CuF2", "space_group": "P2_1/c", "share_of_atoms": 0.5, "formation_energy_eV_per_atom": -1.878, "structure_is_from": "the Materials Project"}, {"formula": "NaTlF4", "space_group": "P4/mmm", "share_of_atoms": 0.5, "formation_energy_eV_per_atom": -2.391, "structure_is_by_analogy": true}], "energy_above_that_mixture_meV_per_atom": -10}, "structure": {"cell": {"a": 5.324, "c": 10.22}, "sites": [["Na", "2a", 0, 0, 0], ["Tl", "2b", 0, 0, 0.5], ["Cu", "4d", 0, 0.5, 0.25], ["F", "16k", 0.1752, 0.3093, 0.6222]], "relaxed_in": "r²SCAN+U (U = 3 eV on Cu)", "before_relaxation": {"source": "a calculated one, made by putting other elements into a structure from the Materials Project or the Crystallography Open Database and relaxing it with the learned potential PET-OMat", "space_group": "I422", "cell": {"a": 5.471, "c": 10.324}, "sites": [["Na", "2a", 0, 0, 0], ["Tl", "2b", 0, 0, 0.5], ["Cu", "4d", 0, 0.5, 0.25], ["F", "16k", 0.1693, 0.3125, 0.622]]}}, "notes_on_the_results": {"notes": ["Through its 8 F, Na shares edges with 4 Tl and 8 Cu. Through its 8 F, Tl shares edges with 4 Na and 8 Cu. Through its 8 F, Cu shares edges with 4 Na, 4 Tl and 4 Cu.", "Occupations of the d shells' natural orbitals, out of 1 for each spin, with U = 3 eV on Cu: Cu, majority 1.00 × 2, 0.99 × 3 and minority 1.00 × 2, 0.99, 0.98, 0.23.", "The electrons with a U may settle in several states, and this is the lowest that a search found in this cell."]}, "run_times": {"relaxation_and_ground_state": ["The learned potential PET-MAD, first guess at the structure, which DFT may not use (12 atoms): 11 s on 4 vCPUs (AMD EPYC).", "Our DFT code, r²SCAN+U single point, 16 runs: from 7 s (12 atoms, 75 k-points, spin-polarised) to 64 s (24 atoms, 54 k-points, spin-polarised, light settings) on 4 vCPUs, summing to 7.7 min.", "Our DFT code, r²SCAN+U single point, 3 runs (24 atoms, spin-polarised): from 11 s (64 k-points, light settings) to 18 s (128 k-points) on 16 vCPUs (Intel Xeon), summing to 44 s.", "Our DFT code, r²SCAN+U search for the lowest filling of the orbitals, 2 runs (spin-polarised, light settings): 16 s (24 atoms, 8 k-points) and 25 s (12 atoms, 16 k-points) on 4 vCPUs.", "Our DFT code, r²SCAN+U relaxation (12 atoms, 75 k-points, spin-polarised, 6 steps): 13 s on 4 vCPUs (AMD EPYC).", "Our DFT code, r²SCAN+U single point with band energies, 2 runs (24 atoms, 128 k-points, spin-polarised): 33 s (bands at 43 k-points) and 57 s (bands at 10 k-points) on 16 vCPUs (Intel Xeon).", "Our DFT code, r²SCAN+U single point with band energies (24 atoms, 32 k-points, bands at 10 k-points, spin-polarised): 18 s on 4 vCPUs (AMD EPYC).", "Our DFT code, r²SCAN+U+SOC single point with band energies (24 atoms, 32 k-points, bands at 10 k-points): 39 s on 16 vCPUs (Intel Xeon).", "Together these used 82 vCPU-minutes."]}}